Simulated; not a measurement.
{"fragment": "NiCl2", "formula": "NiCl2", "covered_by": "H*, 12 in the cell, or 12.8 a nm²", "face": "NiAl(110)", "about": "Part of a network of reactions for the thermal atomic layer deposition of NiAl on itself. The slab was cut from the crystal at rev-vdW-DF2's lattice (a = 2.881 Å), and is 6.2 Å thick, with its lowest 50% of atoms held and Al and Ni outermost. In rev-vdW-DF2 it had the lowest surface energy of 8 endings of 5 low-index faces that aren't polar, each in its smallest cell, at chemical potentials midway between those of the film's equilibria with its two neighbouring solids. In rev-vdW-DF2's tests of this slab with Cl, CO and an adatom, a finer k-mesh than the energies' moved an energy of adsorption by up to 0.02 eV (1.2%), a wider cell (where the site was the same) by 0.01 eV (1.1%), and more held layers by 0.04 eV (2.9%), where the percentages are of those energies' mean size.", "method": "Plane-wave PAW DFT in our DFT code. rev-vdW-DF2 made the structures and vibrations, from starts that learned potentials proposed, and r²SCAN+rVV10, optB88-vdW and RPBE are single points on those structures. optB88-vdW is close kin to rev-vdW-DF2, so their agreement shows little. RPBE has no dispersion, so it binds large fragments too weakly, to the slab and to each other. A star marks what is adsorbed. Energies are electronic, with no zero-point energy unless they say so. PET-MAD ran with D3 dispersion. The slab is Al32Ni32, with its lowest 32 atoms held, in a cell of 0.94 nm² by 22.5 Å, with a dipole correction. Its k-mesh is 2×2 shifted for structures and 3×3 for energies, which are extrapolated from a Gaussian smearing of 0.2 eV. Each energy had a search for lower electronic states. rev-vdW-DF2's also tested for a magnet, and the other methods have spin only where it found one. In a bond or a structure the slab's atoms are marked (s) and the layer's (l), and z is from the slab's highest atom under the layer alone. Atoms count as bonded within 1.22 times the sum of their covalent radii plus 0.1 Å, and hollows of different stacking aren't told apart. Wavenumbers are with the slab held still, so by the reduced mass the stretch of a bond to one of its atoms is too low, by up to about half where that atom is much the lighter. The layer is held still too, so the stretch of a heavy atom's bond to one of its light atoms can be several times too low. The layer's copies are spectators, and whatever the equation names is added to them. Every structure has that same count, which stay whole on the slab but are arranged anew, and its energy is taken against the layer alone, as its own search arranged it, which needn't be the lowest way. What is added can squeeze the spectators into the rest of a small cell, which can cost more than on a wide face at this coverage. Only a metal atom that is added, bare or in a complex, may bond to spectators, and not if one of its ligands is their like. Any other bond to one counts as another species, and so as another step. Whether such a layer would form, or last at a process's temperature, isn't tested here.", "the_layer_alone_in_rev-vdW-DF2": {"copies_by_their_bonds": {"H to 1 Al and 2 Ni": 6, "H to 1 Al and 1 Ni": 4, "H to 2 Al and 1 Ni": 2}}, "known_errors": ["Against 9 binding energies of H, O and small molecules on Ru, Rh and Ir, derived from measurements, the mean absolute error was 0.33 eV (29% of the mean size) in rev-vdW-DF2, 0.49 (43%) in r²SCAN+rVV10, 0.33 (29%) in optB88-vdW and 0.29 (25%) in RPBE. In rev-vdW-DF2, all of them were too strong. RPBE's error is mostly that of NH₃ and two alkanes, which it binds too weakly or not at all. In rev-vdW-DF2, 7 differences between them of over 0.2 eV (0.61 on average) were 25% off, and 100% had the right sign. So rev-vdW-DF2 missed our pass mark (0.2 eV and 25%, with differences under 50% off and 85% right in sign). Trends between faces are barely tested. No measured case had a halogen, a precursor or a large ligand, or was on Mo or a compound.", "In all 26 whole reactions that were checked against tabulated enthalpies (of metal halides, carbonyls and RuO₄), all four methods put the way from the gaseous precursor to the film too far uphill, by a mean 1.6 to 1.9 eV a molecule (47% to 57% of the mean size). Their spread doesn't show this error, and how it's shared among the steps is unknown.", "That check is of clean faces. Among spectators only two values were checked, water's binding among O on Ru and CO's barrier to burning among O on Rh (with 0.44 of a layer, against the measured 0.5), and the mean absolute error was 0.18 eV (20% of the mean size) in rev-vdW-DF2, 0.33 (37%) in r²SCAN+rVV10, 0.18 (21%) in optB88-vdW and 0.27 (30%) in RPBE. These are too few for a pass.", "A lower arrangement may exist. A fragment that is no step's reactant has seldom had such a start.", "Of 161 random states and tops on covered faces, a search twice as long from another seed found one lower by over 0.1 eV for 29 (18%), by 1.12 eV at most, and only a higher one for 25. It found one for 1 of the 2 that had none.", "In 14 random cases with no spin in the narrower cells, VASP's r²SCAN+rVV10 gave the saddles' heights over their two ends within 0.008 eV of this program's on average (1.0% of their mean size), and 0.04 eV at worst."], "search": "The learned potential PET-MAD relaxed 56 starts, and then 32 changes to the lowest. The starts brought the free molecule down onto the layer or into a hole in it, or took its poses from the clean face, so a lower form may lie behind a barrier. Some were set aside, as it broke up (2 starts). Another learned potential relaxed the lowest again. DFT relaxed 5 of the proposed structures.", "reaction": "NiCl2(g) → NiCl2*", "its_energy_eV": {"covered": {"rev-vdW-DF2": -3.06, "r²SCAN+rVV10": -2.75, "optB88-vdW": -3.06, "RPBE": -1.8, "range": "1.26 eV, 47% of their mean size (0.31 eV without RPBE)", "signs": "agree"}, "clean": {"rev-vdW-DF2": -3.1, "r²SCAN+rVV10": -2.76, "optB88-vdW": -3.09, "RPBE": -2.0}}, "rise_from_the_clean_face_eV": {"rev-vdW-DF2": 0.03, "r²SCAN+rVV10": 0.01, "optB88-vdW": 0.03, "RPBE": 0.2, "range": "0.19 eV, of values near zero (0.02 eV without RPBE)", "signs": "too near zero to tell"}, "entrance": "PET-MAD pressed the molecule through the layer onto the slab and lifted it off in several ways, and DFT relaxed only the highest point of the lowest one or two, with the height of its centre held and springs that keep its bonds from stretching far, which can raise it. A point whose layer then moved by over 0.8 Å is passed over, so the easiest way in may be lower. It lay 2.6 Å from the slab, and at -0.91 eV against the free molecule in rev-vdW-DF2. So no clear barrier over the gas was seen, but the potential may hide one further in. In rev-vdW-DF2 it takes 0.5 eV/Å to hold it there, so it's on a steep slope, and the top lies elsewhere.", "in_rev-vdW-DF2": {"bonded": "Ni to 1 Al and 2 Ni; Cl to 1 Al (×2); Ni to a spectator's H (×2)", "bonded_on_the_clean_face": "Ni to 2 Al and 2 Ni; Cl to 1 Al (×2)", "bonds_to_the_slab_Å": {"Ni1–Al(s)": [2.37], "Ni1–Ni(s)": [2.48, 2.57], "Cl2–Al(s)": [2.7], "Cl3–Al(s)": [2.35]}, "own_bonds_Å": {"Ni1–Cl2": 2.25, "Ni1–Cl3": 2.31}, "bader_charge_e": -1.07, "bader_charges_e": {"Ni1": 0.21, "Cl2": -0.61, "Cl3": -0.67}, "work_function_eV": {"the_layer_alone": 4.63, "with_it": 5.04}, "to_the_nearest_spectators_Å": ["Ni1–H(l) 1.61", "Ni1–H(l) 1.61", "Cl2–H(l) 2.77"], "structure_Å": "Ni1 0.00 0.00 1.57; Cl2 0.24 -2.13 2.27; Cl3 2.03 0.86 2.25; Al(s) 1.06 -0.98 -0.31; Ni(s) 0.16 1.41 -0.47; Ni(s) -1.55 -0.94 -0.26; Al(s) -0.51 -3.29 -0.05; Al(s) 2.60 1.39 0.03; H(l) -0.31 1.49 1.06; H(l) -1.55 -0.28 1.22; H(l) -1.98 -2.39 0.63"}, "run_times": ["a search for a fragment's layers with the learned potential PET-MAD (86 atoms): 990 s on 16 vCPUs (AMD EPYC).", "anneals by molecular dynamics, and relaxations with a learned potential, and not DFT (76 atoms): 105 s on one shared H100.", "relaxations with a learned potential, and not DFT, 2 runs (76 to 79 atoms): 1 s each on one shared H100.", "rev-vdW-DF2 relaxation of a slab in our DFT code, 10 runs (76 to 79 atoms): 22 to 191 s each on 16 vCPUs (AMD EPYC, Intel Xeon).", "rev-vdW-DF2 single point on a slab in our DFT code, with a search for lower electronic states, 4 runs (76 to 79 atoms): 38 to 334 s each on 16 vCPUs (AMD EPYC, Intel Xeon).", "a search for a fragment's poses with the learned potential PET-MAD (67 atoms): 563 s on 16 vCPUs (AMD EPYC).", "a search for a fragment's poses among spectators with the learned potential PET-MAD (79 atoms): 686 s on 16 vCPUs (Intel Xeon).", "r²SCAN+rVV10 single point on a slab in our DFT code, with a search for lower electronic states, 3 runs (76 to 79 atoms): 59 to 815 s each on 16 vCPUs (AMD EPYC, Intel Xeon).", "optB88-vdW single point on a slab in our DFT code, with a search for lower electronic states, 3 runs (76 to 79 atoms): 21 to 229 s each on 16 vCPUs (AMD EPYC, Intel Xeon).", "RPBE single point on a slab in our DFT code, with a search for lower electronic states, 3 runs (76 to 79 atoms): 18 to 173 s each on 16 vCPUs (AMD EPYC, Intel Xeon).", "rev-vdW-DF2 force constants of an adsorbate by finite differences in our DFT code (79 atoms): 144 s on 16 vCPUs (AMD EPYC).", "rev-vdW-DF2 relaxation with a molecule's height held in our DFT code, with the learned potential PET-MAD choosing the steps (79 atoms): 491 s on 16 vCPUs (Intel Xeon)."]}